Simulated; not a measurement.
{"formula": "Bi4Se5S", "space_group": "C2/m", "property": "Seebeck coefficient against doping and temperature", "of": {"carriers": "holes"}, "method": {"name": "Boltzmann equation at a constant relaxation time, on HSE06's bands with spin–orbit coupling, as our own script fitted them to its levels and r²SCAN's", "program": "The DFT code and BoltzTraP2 26.3.1", "known_error": "In our tests on five undoped semimetals at 300 K, it had the wrong sign in two, and missed the measured coefficients by 8 to 79 μV/K, while it gave another, Fe₂VAl, a false gap of about 1 eV. In later tests with the DFT code on ScAs and WSi₂, whose bands overlap by over 1 eV, it had the right signs, and missed their small coefficients by up to 7 μV/K. In our tests on 16 doped crystals with gaps under 1 eV in r²SCAN, it missed 66 measured coefficients by 20 μV/K in the median, and nine in ten by under 70. Our checks add no k-points between the lines that a note describes, so a value can occasionally be off by several times what they show, above all where many bands cross near an edge, as in a supercell."}, "notes": ["The undoped values hang on the gap, and the coefficient above all on the assumption that electrons and holes have the same relaxation time.", "Each mass is that of one parabolic band with as many holes and the same conductivity or Seebeck coefficient. Those are of the holes alone, and count the undoped crystal's own among them.", "The values without an axis are for grains of all orientations side by side. In so low a symmetry the axes are the conductivity's principal ones, which are found anew at each doping and temperature.", "While one sign of carrier conducts, the coefficient depends on how the relaxation time changes with energy, and not on its length. The second set of values has scattering in proportion to the density of states, which in doped crystals missed measurements by more, nearly always falling short, and sometimes had the wrong sign.", "Doping only moves the Fermi level in the static crystal's bands, which is crude at 10²¹ per cm³. Phonon drag and polarons are left out, and whether the crystal can be so doped or so heated isn't calculated.", "The remaining notes are on the crystal's structure and ground state.", "Without spin–orbit coupling, the gap in r²SCAN+rVV10 of a compound of Pb, Bi or Po can be far wider than the real one, as it is in PbTe and Bi₂Te₃.", "With spin–orbit coupling a gap in r²SCAN+rVV10 is usually too narrow, so it needn't be nearer the real one than the gap without."], "caution": "Some of these results are doubtful; see the notes after them.", "structure": {"cell": {"a": 18.18, "b": 4.14, "c": 8.152, "beta": 104.35}, "sites": [["Bi", "4i", 0.1759, 0, 0.591], ["Bi", "4i", 0.485, 0, 0.2377], ["Se", "2a", 0, 0, 0], ["Se", "4i", 0.3333, 0, 0.6702], ["Se", "4i", 0.3331, 0, 0.156], ["S", "2c", 0, 0, 0.5]], "relaxed_in": "r²SCAN+rVV10", "starting_structure": "a calculated one from the Alexandria database"}, "values": {"net_doping_per_cm3": [1e+18, 1e+19, 1e+20, 1e+21], "seebeck_coefficient_microvolt_per_K": {"300 K": [-61, 133, 221, 62], "600 K": [-91, -65, 155, 114], "900 K": [-101, -94, -2, 139]}, "seebeck_coefficient_with_scattering_by_density_of_states_microvolt_per_K": {"300 K": [-141, -182, 14, 36], "600 K": [-98, -105, -140, 31], "900 K": [-94, -96, -116, -51]}, "seebeck_coefficient_by_axis_microvolt_per_K": {"best conducting": {"300 K": [-92, 86, 210, 59], "600 K": [-116, -97, 112, 107], "900 K": [-118, -113, -43, 129]}, "second": {"300 K": [-26, 184, 231, 62], "600 K": [-80, -47, 180, 107], "900 K": [-110, -102, 3, 130]}, "third": {"300 K": [6, 188, 229, 73], "600 K": [49, 83, 243, 147], "900 K": [90, 102, 194, 180]}}, "conductivity_over_relaxation_time_1e18_per_ohm_m_s": {"300 K": [0.64, 0.6, 3.0, 25], "600 K": [3.4, 3.2, 3.5, 22], "900 K": [8.0, 7.8, 6.6, 19]}, "conductivity_over_relaxation_time_by_axis_1e18_per_ohm_m_s": {"best conducting": {"300 K": [1.1, 0.95, 4.2, 33], "600 K": [6.0, 5.5, 5.1, 27], "900 K": [14, 13, 10, 24]}, "second": {"300 K": [0.6, 0.62, 3.5, 33], "600 K": [3.4, 3.2, 4.1, 27], "900 K": [8.9, 8.6, 7.4, 22]}, "third": {"300 K": [0.2, 0.22, 1.2, 11], "600 K": [0.8, 0.8, 1.4, 11], "900 K": [1.6, 1.6, 2.0, 10]}}, "undoped_seebeck_coefficient_microvolt_per_K": {"300 K": -80, "600 K": -93, "900 K": -102}, "undoped_seebeck_coefficient_with_scattering_by_density_of_states_microvolt_per_K": {"300 K": -135, "600 K": -97, "900 K": -94}, "undoped_seebeck_coefficient_by_axis_microvolt_per_K": {"best conducting": {"300 K": -107, "600 K": -117, "900 K": -118}, "second": {"300 K": -49, "600 K": -83, "900 K": -111}, "third": {"300 K": -16, "600 K": 45, "900 K": 88}}, "undoped_conductivity_over_relaxation_time_1e18_per_ohm_m_s": {"300 K": 0.68, "600 K": 3.4, "900 K": 8.1}, "undoped_conductivity_over_relaxation_time_by_axis_1e18_per_ohm_m_s": {"best conducting": {"300 K": 1.2, "600 K": 6.1, "900 K": 14}, "second": {"300 K": 0.63, "600 K": 3.4, "900 K": 8.9}, "third": {"300 K": 0.21, "600 K": 0.8, "900 K": 1.6}}, "undoped_carriers_of_each_sign_per_cm3": {"300 K": 3.9e+18, "600 K": 2.3e+19, "900 K": 6.2e+19}, "fermi_level_below_the_valence_band_top_eV": {"300 K": [-0.08, -0.06, 0.0, 0.12], "600 K": [-0.14, -0.13, -0.06, 0.1], "900 K": [-0.18, -0.17, -0.12, 0.07]}, "conductivity_mass_in_electron_masses": {"300 K": [0.92, 0.92, 0.96, 1.1], "600 K": [1.1, 1.1, 1.1, 1.3], "900 K": [1.3, 1.3, 1.3, 1.5]}, "seebeck_mass_in_electron_masses": {"300 K": [2.6, 2.6, 2.6, 2.1], "600 K": [2.4, 2.4, 2.4, 2.1], "900 K": [2.2, 2.2, 2.2, 2.1]}, "highest_power_factor_over_relaxation_time_1e10_W_per_m_K2_s": {"300 K": 18, "600 K": 31, "900 K": 36}, "doping_at_that_power_factor_per_cm3": {"300 K": 3e+20, "600 K": 6e+20, "900 K": 1e+21}, "seebeck_coefficient_at_that_power_factor_microvolt_per_K": {"300 K": 147, "600 K": 150, "900 K": 139}, "gap_of_these_bands_eV": 0.07}, "ground_state": {"method": "r²SCAN+rVV10", "program": "dft", "energy_above_hull_meV_per_atom": 87, "magnetic_order": "none"}, "notes_on_the_results": {"notes": ["The bands are r²SCAN's, corrected by a fit to HSE06's own levels at 36 k-points. Near the edges the fit misses a point that is left out of it by about 8 meV, on average.", "The bands have a gap of 0.07 eV, against an overlap of 0.07 eV in r²SCAN with spin–orbit coupling. A narrow gap or an overlap can change much with the method, and these results with it. HSE06 was made self-consistent on a thin k-mesh, which can widen a narrow gap by about 0.05 eV.", "Within 0.3 eV of their top, the valence bands have maxima at a point near k = (0.46, 0.17, −0.54) (2 valleys), at a point near k = (1, 0.08, −0.5) (2 valleys, 0.09 eV lower), at a point near k = (1.07, 0.18, −0.31) (4 valleys, 0.18 eV lower) and at a point near k = (1, 0.44, 0) (2 valleys, 0.25 eV lower). Here k is in the reciprocal axes of the conventional cell. Valleys with a barrier of under 15 meV between them count as one. Where two bands cross, the interpolation can make the crossing look like a valley.", "The sums count the calculated bands' states within 1.2 eV of the band edges, with BoltzTraP2's limit on the Fermi function's argument (fd._FD_XMAX) set to 60. For the second set, our script finds the mean squared velocity at each energy in bins of 0.005 meV, on up to eight randomly shifted k-meshes.", "BoltzTraP2 interpolated the bands from 1,182 k-points that symmetry leaves distinct, and misses further points near the edges by about 1 meV. The crystal's lattice planes lie up to 8.8 Å apart, so each k-point near a band edge was put on a line of 12 across the zone, at right angles to those planes. As a check, the sums were repeated with lines of half as many, and with a Fourier series that is smoother from one line to the next, and on a coarser mesh of the interpolated bands, each time with other random shifts. That changes the given tables of Seebeck coefficients and conductivities by 1% or less, with a coefficient's size taken as at least 86 μV/K and at most 500.", "The undoped crystal's own electrons and holes change the coefficient by 10 μV/K or more up to 10¹⁹ per cm³ at 300 K, up to 10²⁰ at 600 K and up to 10²¹ at 900 K, and the second set's often at heavier doping and lower temperature too. Those values, of which some even have their sign reversed, hang on the gap, and on giving electrons and holes the same relaxation time.", "The highest power factor is sought among the dopings of 10¹⁷ to 10²¹ per cm³ that give the coefficient the carriers' own sign, and leave the Fermi level within 0.5 eV of the gap. At 900 K it is still rising at one of those limits."]}, "run_times": {"this_property": ["r²SCAN single point, 2 runs (10 atoms): 11 s (36 k-points) and 20 s (135 k-points) on 4 vCPUs (AMD EPYC).", "r²SCAN single point with band energies, 2 runs (10 atoms, 96 k-points): 12 s (bands at 48 k-points) and 16 s (bands at 158 k-points) on 16 vCPUs (AMD EPYC).", "r²SCAN single point with band energies, 2 runs (10 atoms, 96 k-points): 22 s (bands at 15 k-points) and 24 s (bands at 30 k-points) on 4 vCPUs (AMD EPYC).", "r²SCAN+SOC single point with band energies, 10 runs (10 atoms, 80 k-points): from 13 s (bands at 6 k-points) to 84 s (bands at 78 k-points) on 16 vCPUs, summing to 6.7 min.", "Gaussian-process model of a hybrid's correction to the bands, 3 runs: 3 to 4 s each on 4 vCPUs, summing to 11 s.", "HSE06+SOC single point with band energies, 2 runs (10 atoms, 15 k-points, light settings): 68 s (bands at 12 k-points) and 2.1 min (bands at 18 k-points) on 16 vCPUs (AMD EPYC).", "r²SCAN+SOC single point with band energies, 7 runs (10 atoms, 80 k-points): from 46 s (bands at 101 k-points) to 1.9 min (bands at 100 k-points) on 16 vCPUs (Intel Xeon), summing to 9.8 min.", "BoltzTraP2, band interpolation and Boltzmann transport, 4 runs (10 atoms, 8 bands): from 29 s to 84 s (both of those: 1,182 irreducible k-points) on 4 vCPUs (AMD EPYC), summing to 4.2 min.", "BoltzTraP2, band interpolation and search for valleys (10 atoms, 8 bands, 483 irreducible k-points): 18 s on 4 vCPUs (AMD EPYC).", "Together these used 5.8 vCPU-hours."]}}